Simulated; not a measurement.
{"material": "α-FeSi₂ on β-Ga₂O₃(001)", "family": "contacts to zinc oxide and gallium oxide", "design": {"semiconductor": "beta-Ga2O3", "face": "(001)", "contact": "alpha-FeSi2"}, "name": "α-FeSi₂ on β-Ga₂O₃(001)", "semiconductor": "beta-Ga2O3", "semiconductor_face": "(001)", "contact": "alpha-FeSi2", "contact_structure": "tetragonal", "contact_space_group": "P4/mmm", "spin": "none, so any magnetic order is left out", "terminating_element": null, "segregated_element": null, "method": "Periodic cells of alternating semiconductor and contact, each with two interfaces and its own orientation of the contact, which takes the strain. The learned potential PET-MAD chose each cell's endings and arrangement. The DFT code then relaxed all but the semiconductor's middle in r²SCAN (PAW, 480 eV). A barrier joins r²SCAN's Fermi level to the bulk's HSE06 band edges through the electrostatic potential in that middle. It and the interface energy are means of the cell's two interfaces. The interface energy is against the bulk semiconductor and the strained contact, whose strain energy is the learned potential's, at the chemical potentials given, which are in the middle of any range that is left free, and against the pure element for any added atoms. That with no reservoir has each cell at the potentials that favour it least, of those that the two crystals allow. A relaxation has settled once its forces are under 0.12 eV/Å and the next step promises under 0.03 eV, or once they are under 0.35 eV/Å and two steps have gained under 0.03 eV.", "check_against_measurements": {"summary": "This method failed its comparison with measurements on such contacts. Against published electron barriers of 28 contacts on ZnO and β-Ga₂O₃, it was 0.57 eV off (root mean square), and 0.28 eV too low on average. The difference between two contacts was 0.75 eV off, which is worse than the 0.25 eV of predicting none, as it makes barriers vary with the metal far more than measured ones do. Compounds and interface energies are unchecked. That comparison came before the search was made to favour stoichiometric faces, and a rerun of most of its cases was still worse than predicting none. The calculated gaps of ZnO and β-Ga₂O₃ are only 2.50 and 4.19 eV, against a measured 3.35 (as quoted in Allen's thesis, University of Canterbury, 2008) and 4.88 (as quoted by Mock et al., Physical Review B 96, 245205, 2017), so hole barriers are probably too low. So these values are this method's, and aren't known to be a real contact's.", "properties": {}}, "notes": ["with one cell, the barrier is that of the arrangement found, and another search could give a different one", "every interface is clean and at 0 K; the search lets the outer 3 to 4 Å of each crystal mix, which for a reactive metal can take up most or all of the contact, as that may be only 11 Å thick", "the search is short and can miss the lowest arrangement, and the barriers have no image lowering or band bending", "the k-mesh is shifted to leave out the zone's centre, so states at a band's very edge aren't sampled; a negative barrier means that the Fermi level lies in the band, and its size is rough", "in choosing the cells, any more or less O than a stoichiometric face has was priced at whichever end of the semiconductor's range of chemical potentials favours it least"], "caution": "Some of these results are doubtful; see the notes after them.", "electron_barrier_eV": 0.0, "hole_barrier_eV": 4.19, "hse06_band_gap_eV": 4.19, "interface_energy_J_per_m2": 1.03, "interface_energy_with_no_reservoir_J_per_m2": 1.08, "values_are": "means over the cells", "cells_without_a_result": 0, "barrier_standard_error_eV": 0.42, "barrier_standard_error_is": "from the difference between a cell's two interfaces", "chemical_potentials_against_the_elements_eV": {"Ga": -2.61, "O": -1.74, "Fe": -0.32, "Si": -0.16}, "cells": [{"contact_face": "(001)", "contact_strains_percent": [2.1, 1.3], "area_angstrom2": 74.5, "formula": "Fe30Ga64O96Si57", "electron_barrier_eV": 0.0, "hole_barrier_eV": 4.19, "interface_energy_J_per_m2": 1.03, "rough_electron_barriers_at_the_semiconductors_upper_and_lower_faces_from_the_field_in_its_middle_eV": [-0.42, 0.42], "k_mesh": [4, 2, 1], "largest_force_eV_per_angstrom": 0.11, "relaxation_settled": true, "thickest_mixed_layer_angstrom": 0.0, "contact_atoms": 87, "contact_atoms_over_3.6_angstrom_from_the_semiconductors": 58, "structure_from_the_learned_potential": {"lattice_angstrom": [[-6.077, 0.0, 0.0], [0.0, -12.256, 0.0], [-2.374, -5.248, 37.668]], "species": ["Si", "Si", "Si", "Si", "Si", "Si", "Si", "Si", "Si", "Si", "Fe", "Fe", "Fe", "Fe", "Fe", "Fe", "Fe", "Fe", "Fe", "Fe", "Si", "Si", "Si", "Si", "Si", "Si", "Si", "Si", "O", "O", "O", "O", "Ga", "Ga", "Ga", "Ga", "O", "O", "O", "O", "Ga", "Ga", "Ga", "Ga", "O", "O", "O", "O", "O", "O", "O", "O", "Ga", "Ga", "Ga", "Ga", "O", "O", "O", "O", "Ga", "Ga", "Ga", "Ga", "O", "O", "O", "O", "O", "O", "O", "O", "Ga", "Ga", "Ga", "Ga", "O", "O", "O", "O", "Ga", "Ga", "Ga", "Ga", "O", "O", "O", "O", "O", "O", "O", "O", "Ga", "Ga", "Ga", "Ga", "O", "O", "O", "O", "Ga", "Ga", "Ga", "Ga", "O", "O", "O", "O", "O", "O", "O", "O", "Ga", "Ga", "Ga", "Ga", "O", "O", "O", "O", "Ga", "Ga", "Ga", "Ga", "O", "O", "O", "O", "O", "O", "O", "O", "Ga", "Ga", "Ga", "Ga", "O", "O", "O", "O", "Ga", "Ga", "Ga", "Ga", "O", "O", "O", "O", "O", "O", "O", "O", "Ga", "Ga", "Ga", "Ga", "O", "O", "O", "O", "Ga", "Ga", "Ga", "Ga", "O", "O", "O", "O", "O", "O", "O", "O", "Ga", "Ga", "Ga", "Ga", "O", "O", "O", "Ga", "Ga", "Ga", "Ga", "O", "O", "O", "O", "O", "Si", "Si", "Si", "Si", "Si", "Si", "Si", "Si", "Si", "Fe", "Fe", "Fe", "Fe", "Fe", "Fe", "Fe", "Fe", "Fe", "Fe", "Si", "Si", "Si", "Si", "Si", "Si", "Si", "Si", "Si", "Si", "Si", "Si", "Si", "Si", "Si", "Si", "Si", "Si", "Si", "Si", "Fe", "Fe", "Fe", "Fe", "Fe", "Fe", "Fe", "Fe", "Fe", "Fe", "Si", "Si", "Si", "Si", "Si", "Si", "Si", "Si", "Si", "Si"], "cartesian_positions_angstrom": [[-2.436, -5.419, -15.168], [-1.246, -7.871, -15.155], [-4.864, -6.618, -15.156], [-4.682, -0.533, -15.152], [-2.299, -11.578, -15.148], [-3.603, -9.093, -15.144], [-3.48, -2.968, -15.145], [-1.084, -1.771, -15.13], [-5.988, -4.2, -15.08], [-5.985, -10.341, -15.065], [-5.472, -8.424, -13.914], [-5.268, -2.332, -13.895], [-0.671, -6.063, -13.88], [-4.097, -10.952, -13.865], [-0.445, -12.23, -13.863], [-1.802, -9.73, -13.852], [-1.74, -3.606, -13.849], [-4.173, -4.811, -13.839], [-3.066, -7.249, -13.813], [-2.866, -1.106, -13.743], [-3.778, -9.038, -12.516], [-5.037, -6.475, -12.496], [-1.235, -8.007, -12.485], [-3.512, -2.929, -12.481], [-0.911, -1.919, -12.469], [-2.03, -11.602, -12.429], [-4.72, -0.298, -12.422], [-2.422, -5.475, -12.419], [-5.414, -6.351, -10.912], [-1.725, -11.902, -10.805], [-2.679, -5.788, -10.794], [-4.674, -0.042, -10.771], [-0.142, -2.683, -10.229], [-1.437, -8.823, -10.206], [-4.424, -8.892, -10.19], [-3.149, -2.824, -10.142], [-5.998, -9.885, -9.923], [-4.736, -3.78, -9.805], [-1.554, -3.75, -9.72], [-2.922, -9.875, -9.687], [-0.06, -11.755, -9.53], [-4.492, -5.654, -9.461], [-3.086, -11.772, -9.448], [-1.526, -5.596, -9.31], [-0.06, -1.377, -8.867], [-3.076, -1.427, -8.867], [-1.454, -7.508, -8.838], [-4.454, -7.577, -8.812], [-4.58, -11.623, -8.159], [-6.044, -5.517, -8.147], [-1.524, -11.644, -8.132], [-3.058, -5.484, -8.103], [-4.574, -1.269, -7.432], [-1.524, -1.28, -7.426], [-6.058, -7.436, -7.412], [-3.036, -7.449, -7.392], [-0.001, -9.336, -7.137], [-4.559, -3.175, -7.118], [-1.514, -3.186, -7.086], [-3.034, -9.329, -7.041], [-1.516, -10.323, -6.791], [-4.56, -10.314, -6.792], [-6.067, -4.166, -6.795], [-3.043, -4.139, -6.762], [-4.56, -7.035, -6.269], [-3.046, -0.914, -6.284], [-1.513, -7.038, -6.279], [-0.001, -0.912, -6.278], [-4.562, -10.791, -5.037], [-3.04, -4.66, -5.029], [-1.514, -10.792, -5.033], [0.002, -4.656, -5.044], [-4.557, -7.505, -4.484], [-3.038, -1.377, -4.484], [-1.519, -7.505, -4.484], [0.0, -1.377, -4.484], [-4.557, -2.371, -4.196], [-3.038, -8.498, -4.196], [-1.519, -2.371, -4.196], [0.0, -8.498, -4.196], [-4.557, -4.28, -3.866], [-3.038, -10.408, -3.866], [-1.519, -4.28, -3.866], [0.0, -10.408, -3.866], [-4.557, -6.171, -3.178], [-3.038, -0.043, -3.178], [-1.519, -6.171, -3.178], [0.0, -0.043, -3.178], [-4.557, -10.242, -2.462], [-3.038, -4.115, -2.462], [-1.519, -10.242, -2.462], [0.0, -4.115, -2.462], [-4.557, -12.133, -1.775], [-3.038, -6.005, -1.775], [-1.519, -12.133, -1.775], [0.0, -6.005, -1.775], [-4.557, -1.787, -1.445], [-3.038, -7.915, -1.445], [-1.519, -1.787, -1.445], [0.0, -7.915, -1.445], [-4.557, -8.908, -1.156], [-3.038, -2.78, -1.156], [-1.519, -8.908, -1.156], [0.0, -2.78, -1.156], [-4.557, -5.652, -0.616], [-3.038, -11.78, -0.616], [-1.519, -5.652, -0.616], [0.0, -11.78, -0.616], [-4.557, -9.376, 0.616], [-3.038, -3.248, 0.616], [-1.519, -9.376, 0.616], [0.0, -3.248, 0.616], [-4.557, -6.119, 1.156], [-3.038, -12.247, 1.156], [-1.519, -6.119, 1.156], [0.0, -12.247, 1.156], [-4.557, -0.985, 1.445], [-3.038, -7.113, 1.445], [-1.519, -0.985, 1.445], [0.0, -7.113, 1.445], [-4.557, -2.894, 1.775], [-3.038, -9.022, 1.775], [-1.519, -2.894, 1.775], [0.0, -9.022, 1.775], [-4.557, -4.785, 2.462], [-3.038, -10.913, 2.462], [-1.519, -4.785, 2.462], [0.0, -10.913, 2.462], [-4.557, -8.857, 3.178], [-3.038, -2.729, 3.178], [-1.519, -8.857, 3.178], [0.0, -2.729, 3.178], [-4.557, -10.747, 3.866], [-3.038, -4.619, 3.866], [-1.519, -10.747, 3.866], [0.0, -4.619, 3.866], [-4.557, -0.401, 4.196], [-3.038, -6.529, 4.196], [-1.519, -0.401, 4.196], [0.0, -6.529, 4.196], [-4.557, -7.522, 4.484], [-3.038, -1.394, 4.484], [-1.519, -7.522, 4.484], [0.0, -1.394, 4.484], [-4.559, -4.215, 5.028], [-3.047, -10.407, 5.063], [-1.519, -4.207, 5.029], [0.011, -10.402, 5.067], [-4.565, -8.024, 6.265], [-3.045, -1.81, 6.287], [-1.507, -8.049, 6.269], [0.004, -1.788, 6.304], [-4.564, -4.724, 6.769], [-1.524, -4.714, 6.77], [-6.06, -10.864, 6.822], [-3.042, -10.862, 6.821], [-3.039, -5.72, 7.012], [-0.009, -5.721, 7.021], [-1.512, -11.832, 7.132], [-4.553, -11.807, 7.319], [-3.031, -7.611, 7.379], [-1.53, -1.472, 7.416], [-6.066, -7.6, 7.398], [-4.557, -1.481, 7.432], [-4.582, -3.37, 8.085], [-1.512, -3.36, 8.102], [-3.077, -9.53, 8.162], [-6.022, -9.57, 8.236], [-4.485, -7.469, 8.783], [-1.497, -7.477, 8.787], [-3.11, -1.367, 8.881], [-0.014, -1.357, 8.975], [-1.502, -9.369, 9.393], [-3.091, -3.282, 9.428], [-0.036, -3.305, 9.451], [-4.517, -9.246, 9.57], [-2.953, -5.146, 9.616], [-5.952, -5.198, 9.629], [-1.698, -11.268, 9.738], [-1.425, -6.11, 10.101], [-4.414, -6.159, 10.135], [-3.129, -0.13, 10.3], [-0.279, -0.089, 10.314], [-4.719, -11.014, 10.636], [-5.987, -8.554, 10.731], [-4.66, -3.262, 10.765], [-2.793, -9.094, 10.765], [-1.696, -3.021, 10.769], [-4.737, -3.851, 12.322], [-5.999, -8.296, 12.38], [-2.461, -9.355, 12.387], [-3.728, -6.806, 12.383], [-1.942, -3.16, 12.412], [-4.748, -10.795, 12.437], [-1.12, -5.832, 12.428], [-3.488, -0.929, 12.53], [-0.943, -12.169, 12.559], [-0.504, -10.071, 13.674], [-2.938, -5.1, 13.679], [-2.88, -11.236, 13.729], [-4.193, -8.834, 13.737], [-1.776, -7.64, 13.761], [-0.42, -3.969, 13.796], [-5.426, -6.438, 13.869], [-5.252, -0.198, 13.944], [-1.656, -1.47, 13.952], [-4.018, -2.657, 13.969], [-3.551, -6.967, 15.082], [-1.159, -5.742, 15.1], [-2.321, -9.45, 15.102], [-6.012, -8.244, 15.104], [-5.882, -2.109, 15.137], [-4.727, -10.619, 15.13], [-4.709, -4.562, 15.128], [-1.056, -11.858, 15.155], [-2.231, -3.348, 15.172], [-3.437, -0.804, 15.206], [-5.951, -8.232, 17.44], [-3.502, -6.998, 17.433], [-1.088, -5.774, 17.446], [-4.728, -10.652, 17.463], [-2.302, -9.443, 17.447], [-5.934, -2.106, 17.467], [-3.498, -0.853, 17.502], [-1.09, -11.874, 17.477], [-4.711, -4.555, 17.458], [-2.28, -3.338, 17.488], [-4.118, -8.826, 18.815], [-1.685, -7.609, 18.817], [-5.324, -6.389, 18.794], [-2.909, -11.266, 18.844], [-0.482, -10.045, 18.826], [-4.11, -2.713, 18.834], [-1.684, -1.479, 18.843], [-5.339, -0.244, 18.816], [-2.891, -5.167, 18.842], [-0.461, -3.941, 18.84], [-5.929, -8.206, 20.184], [-3.506, -6.997, 20.192], [-1.053, -5.777, 20.187], [-4.743, -10.658, 20.18], [-2.297, -9.43, 20.223], [-5.937, -2.088, 20.192], [-3.526, -0.861, 20.189], [-1.086, -11.884, 20.189], [-4.712, -4.558, 20.19], [-2.285, -3.323, 20.232]]}, "structure_relaxed_in_r2scan": {"lattice_angstrom": [[-6.077, 0.0, 0.0], [0.0, -12.256, 0.0], [-2.379, -5.237, 37.737]], "species": ["Si", "Si", "Si", "Si", "Si", "Si", "Si", "Si", "Si", "Si", "Fe", "Fe", "Fe", "Fe", "Fe", "Fe", "Fe", "Fe", "Fe", "Fe", "Si", "Si", "Si", "Si", "Si", "Si", "Si", "Si", "O", "O", "O", "O", "Ga", "Ga", "Ga", "Ga", "O", "O", "O", "O", "Ga", "Ga", "Ga", "Ga", "O", "O", "O", "O", "O", "O", "O", "O", "Ga", "Ga", "Ga", "Ga", "O", "O", "O", "O", "Ga", "Ga", "Ga", "Ga", "O", "O", "O", "O", "O", "O", "O", "O", "Ga", "Ga", "Ga", "Ga", "O", "O", "O", "O", "Ga", "Ga", "Ga", "Ga", "O", "O", "O", "O", "O", "O", "O", "O", "Ga", "Ga", "Ga", "Ga", "O", "O", "O", "O", "Ga", "Ga", "Ga", "Ga", "O", "O", "O", "O", "O", "O", "O", "O", "Ga", "Ga", "Ga", "Ga", "O", "O", "O", "O", "Ga", "Ga", "Ga", "Ga", "O", "O", "O", "O", "O", "O", "O", "O", "Ga", "Ga", "Ga", "Ga", "O", "O", "O", "O", "Ga", "Ga", "Ga", "Ga", "O", "O", "O", "O", "O", "O", "O", "O", "Ga", "Ga", "Ga", "Ga", "O", "O", "O", "O", "Ga", "Ga", "Ga", "Ga", "O", "O", "O", "O", "O", "O", "O", "O", "Ga", "Ga", "Ga", "Ga", "O", "O", "O", "Ga", "Ga", "Ga", "Ga", "O", "O", "O", "O", "O", "Si", "Si", "Si", "Si", "Si", "Si", "Si", "Si", "Si", "Fe", "Fe", "Fe", "Fe", "Fe", "Fe", "Fe", "Fe", "Fe", "Fe", "Si", "Si", "Si", "Si", "Si", "Si", "Si", "Si", "Si", "Si", "Si", "Si", "Si", "Si", "Si", "Si", "Si", "Si", "Si", "Si", "Fe", "Fe", "Fe", "Fe", "Fe", "Fe", "Fe", "Fe", "Fe", "Fe", "Si", "Si", "Si", "Si", "Si", "Si", "Si", "Si", "Si", "Si"], "cartesian_positions_angstrom": [[-2.432, -5.418, -15.172], [-1.242, -7.879, -15.166], [-4.853, -6.616, -15.164], [-4.698, -0.521, -15.159], [-2.302, -11.582, -15.16], [-3.61, -9.081, -15.162], [-3.495, -2.958, -15.16], [-1.081, -1.76, -15.14], [-6.002, -4.199, -15.072], [-5.995, -10.337, -15.071], [-5.464, -8.414, -13.912], [-5.274, -2.319, -13.884], [-0.665, -6.081, -13.87], [-4.085, -10.942, -13.867], [-0.458, -12.227, -13.859], [-1.825, -9.721, -13.848], [-1.764, -3.59, -13.849], [-4.161, -4.807, -13.84], [-3.056, -7.259, -13.791], [-2.875, -1.106, -13.723], [-3.794, -9.04, -12.504], [-5.006, -6.476, -12.498], [-1.222, -8.026, -12.475], [-3.54, -2.938, -12.47], [-0.937, -1.913, -12.465], [-2.029, -11.597, -12.42], [-4.738, -0.286, -12.425], [-2.408, -5.463, -12.418], [-5.409, -6.34, -10.912], [-1.726, -11.892, -10.784], [-2.676, -5.778, -10.784], [-4.68, -0.017, -10.761], [-0.153, -2.684, -10.247], [-1.438, -8.82, -10.209], [-4.423, -8.904, -10.186], [-3.145, -2.821, -10.149], [-6.002, -9.884, -9.849], [-4.742, -3.772, -9.766], [-1.556, -3.74, -9.648], [-2.92, -9.874, -9.632], [-0.062, -11.752, -9.528], [-4.49, -5.639, -9.466], [-3.088, -11.762, -9.436], [-1.526, -5.588, -9.303], [-0.053, -1.377, -8.838], [-3.072, -1.423, -8.839], [-1.467, -7.506, -8.8], [-4.465, -7.572, -8.789], [-4.576, -11.62, -8.132], [-6.047, -5.515, -8.126], [-1.522, -11.641, -8.109], [-3.059, -5.481, -8.085], [-4.578, -1.263, -7.443], [-1.524, -1.272, -7.432], [-6.051, -7.426, -7.422], [-3.03, -7.44, -7.401], [0.001, -9.32, -7.08], [-4.559, -3.163, -7.073], [-1.514, -3.171, -7.029], [-3.032, -9.313, -6.994], [-1.515, -10.315, -6.794], [-4.556, -10.306, -6.793], [-6.067, -4.16, -6.8], [-3.043, -4.134, -6.765], [-4.556, -7.032, -6.252], [-3.048, -0.914, -6.267], [-1.509, -7.032, -6.259], [-0.001, -0.908, -6.26], [-4.56, -10.776, -5.02], [-3.041, -4.646, -5.014], [-1.515, -10.777, -5.017], [0.003, -4.64, -5.028], [-4.557, -7.505, -4.484], [-3.038, -1.377, -4.484], [-1.519, -7.505, -4.484], [0.0, -1.377, -4.484], [-4.557, -2.371, -4.196], [-3.038, -8.498, -4.196], [-1.519, -2.371, -4.196], [0.0, -8.498, -4.196], [-4.557, -4.28, -3.866], [-3.038, -10.408, -3.866], [-1.519, -4.28, -3.866], [0.0, -10.408, -3.866], [-4.557, -6.171, -3.178], [-3.038, -0.043, -3.178], [-1.519, -6.171, -3.178], [0.0, -0.043, -3.178], [-4.557, -10.242, -2.462], [-3.038, -4.115, -2.462], [-1.519, -10.242, -2.462], [0.0, -4.115, -2.462], [-4.557, -12.133, -1.775], [-3.038, -6.005, -1.775], [-1.519, -12.133, -1.775], [0.0, -6.005, -1.775], [-4.557, -1.787, -1.445], [-3.038, -7.915, -1.445], [-1.519, -1.787, -1.445], [0.0, -7.915, -1.445], [-4.557, -8.908, -1.156], [-3.038, -2.78, -1.156], [-1.519, -8.908, -1.156], [0.0, -2.78, -1.156], [-4.557, -5.652, -0.616], [-3.038, -11.78, -0.616], [-1.519, -5.652, -0.616], [0.0, -11.78, -0.616], [-4.557, -9.376, 0.616], [-3.038, -3.248, 0.616], [-1.519, -9.376, 0.616], [0.0, -3.248, 0.616], [-4.557, -6.119, 1.156], [-3.038, -12.247, 1.156], [-1.519, -6.119, 1.156], [0.0, -12.247, 1.156], [-4.557, -0.985, 1.445], [-3.038, -7.113, 1.445], [-1.519, -0.985, 1.445], [0.0, -7.113, 1.445], [-4.557, -2.894, 1.775], [-3.038, -9.022, 1.775], [-1.519, -2.894, 1.775], [0.0, -9.022, 1.775], [-4.557, -4.785, 2.462], [-3.038, -10.913, 2.462], [-1.519, -4.785, 2.462], [0.0, -10.913, 2.462], [-4.557, -8.857, 3.178], [-3.038, -2.729, 3.178], [-1.519, -8.857, 3.178], [0.0, -2.729, 3.178], [-4.557, -10.747, 3.866], [-3.038, -4.619, 3.866], [-1.519, -10.747, 3.866], [0.0, -4.619, 3.866], [-4.557, -0.401, 4.196], [-3.038, -6.529, 4.196], [-1.519, -0.401, 4.196], [0.0, -6.529, 4.196], [-4.557, -7.522, 4.484], [-3.038, -1.394, 4.484], [-1.519, -7.522, 4.484], [0.0, -1.394, 4.484], [-4.56, -4.235, 5.015], [-3.046, -10.419, 5.047], [-1.517, -4.228, 5.017], [0.011, -10.413, 5.048], [-4.562, -8.031, 6.245], [-3.038, -1.821, 6.268], [-1.503, -8.054, 6.249], [0.006, -1.795, 6.286], [-4.562, -4.74, 6.775], [-1.522, -4.731, 6.776], [-6.061, -10.866, 6.818], [-3.036, -10.867, 6.823], [-3.038, -5.742, 6.963], [-0.007, -5.741, 6.994], [-1.508, -11.848, 7.076], [-4.552, -11.82, 7.274], [-3.025, -7.629, 7.384], [-1.526, -1.483, 7.43], [-6.06, -7.619, 7.407], [-4.554, -1.497, 7.431], [-4.577, -3.378, 8.061], [-1.495, -3.377, 8.086], [-3.068, -9.534, 8.141], [-6.02, -9.571, 8.203], [-4.488, -7.483, 8.756], [-1.498, -7.479, 8.759], [-3.087, -1.374, 8.836], [-0.006, -1.364, 8.94], [-1.482, -9.372, 9.4], [-3.091, -3.296, 9.42], [-0.035, -3.319, 9.465], [-4.506, -9.256, 9.566], [-2.942, -5.158, 9.55], [-5.924, -5.211, 9.612], [-1.693, -11.269, 9.681], [-1.413, -6.107, 10.1], [-4.383, -6.182, 10.14], [-3.109, -0.142, 10.304], [-0.271, -0.08, 10.298], [-4.72, -11.006, 10.566], [-6.005, -8.587, 10.701], [-4.641, -3.253, 10.732], [-2.792, -9.106, 10.745], [-1.694, -3.023, 10.743], [-4.699, -3.866, 12.308], [-6.008, -8.282, 12.365], [-2.456, -9.372, 12.382], [-3.715, -6.852, 12.376], [-1.969, -3.152, 12.406], [-4.76, -10.779, 12.42], [-1.104, -5.827, 12.426], [-3.523, -0.917, 12.532], [-0.961, -12.128, 12.542], [-0.522, -10.061, 13.655], [-2.964, -5.09, 13.622], [-2.882, -11.236, 13.713], [-4.203, -8.842, 13.714], [-1.8, -7.625, 13.744], [-0.422, -3.978, 13.759], [-5.437, -6.468, 13.846], [-5.265, -0.172, 13.938], [-1.68, -1.445, 13.932], [-4.023, -2.645, 13.953], [-3.569, -6.958, 15.109], [-1.147, -5.729, 15.11], [-2.33, -9.444, 15.128], [-6.029, -8.25, 15.132], [-5.901, -2.094, 15.136], [-4.724, -10.62, 15.157], [-4.713, -4.552, 15.133], [-1.061, -11.857, 15.178], [-2.239, -3.336, 15.169], [-3.458, -0.801, 15.218], [-5.961, -8.215, 17.474], [-3.512, -6.981, 17.469], [-1.094, -5.759, 17.472], [-4.736, -10.642, 17.495], [-2.312, -9.431, 17.483], [-5.947, -2.092, 17.479], [-3.509, -0.844, 17.524], [-1.1, -11.866, 17.506], [-4.727, -4.534, 17.477], [-2.297, -3.317, 17.505], [-4.126, -8.814, 18.848], [-1.693, -7.593, 18.849], [-5.336, -6.372, 18.824], [-2.919, -11.26, 18.88], [-0.491, -10.035, 18.859], [-4.122, -2.7, 18.862], [-1.696, -1.468, 18.869], [-5.349, -0.237, 18.836], [-2.904, -5.15, 18.866], [-0.473, -3.925, 18.862], [-5.94, -8.196, 20.23], [-3.512, -6.984, 20.238], [-1.071, -5.759, 20.234], [-4.751, -10.654, 20.232], [-2.306, -9.42, 20.277], [-5.951, -2.078, 20.233], [-3.536, -0.858, 20.236], [-1.094, -11.881, 20.236], [-4.723, -4.544, 20.236], [-2.298, -3.311, 20.279]]}}], "notes_on_the_results": {"notes": ["at electron barriers under 0.31 eV the Fermi level is inside r²SCAN's own conduction band, whose electrons may hold the barrier up", "the search could add or remove atoms at the chemical potentials given, as if from a reservoir, and the interface energy includes what that gained; had the two crystals been their only source, with pure elements left over, the same cells would give 1.08 J/m², or less if those elements reacted in turn", "the valence edge is the highest level on the k-mesh, without spin–orbit coupling, so the gap and the hole barrier may be a little over this method's converged values"]}, "run_times": ["structure search with the learned potential PET-MAD, 2 runs (242 to 247 atoms): 861 to 954 s each on 16 vCPUs (Intel Xeon).", "r²SCAN relaxation (247 atoms): 459 s on 16 vCPUs (AMD EPYC).", "r²SCAN single point (247 atoms): 1,795 s on 16 vCPUs (AMD EPYC)."]}